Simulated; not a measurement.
{"formula": "HfW2O8", "space_group": "P2_13", "property": "Seebeck coefficient against doping and temperature", "of": {"carriers": "holes"}, "method": {"name": "Boltzmann equation at a constant relaxation time, on r²SCAN's bands with spin–orbit coupling", "program": "The DFT code and BoltzTraP2 26.3.1", "known_error": "In our only tests with gaps over 1 eV in r²SCAN, on three oxides and TiCoSb, whose gaps reach 2.2 eV, it fell short of all 14 measured coefficients, typically by a third. Our checks add no k-points between the lines that a note describes, so a value can occasionally be off by several times what they show, above all where many bands cross near an edge, as in a supercell."}, "notes": ["Each mass is that of one parabolic band with as many holes and the same conductivity or Seebeck coefficient.", "While one sign of carrier conducts, the coefficient depends on how the relaxation time changes with energy, and not on its length. The second set of values has scattering in proportion to the density of states, which in doped crystals missed measurements by more, nearly always falling short, and sometimes had the wrong sign.", "Doping only moves the Fermi level in the static crystal's bands, which is crude at 10²¹ per cm³. Phonon drag and polarons are left out, and whether the crystal can be so doped or so heated isn't calculated.", "The remaining notes are on the crystal's structure and ground state.", "In a wide-gap oxide of Ti, V, Nb, Ta, Mo or W, the gap in r²SCAN is typically 0 to 15% below the measured edge of absorption, by our tests."], "caution": "Some of these results are doubtful; see the notes after them.", "structure": {"cell": {"a": 9.171}, "sites": [["Hf", "4a", 0.2515, 0.2515, 0.2515], ["W", "4a", 0.5913, 0.5913, 0.5913], ["W", "4a", 0.8509, 0.8509, 0.8509], ["O", "4a", 0.4834, 0.4834, 0.4834], ["O", "4a", 0.7418, 0.7418, 0.7418], ["O", "12b", 0.038, 0.8069, 0.8178], ["O", "12b", 0.0446, 0.3028, 0.188]], "relaxed_in": "r²SCAN", "starting_structure": "a calculated one from the Materials Project"}, "values": {"net_doping_per_cm3": [1e+18, 1e+19, 1e+20, 1e+21], "seebeck_coefficient_microvolt_per_K": {"300 K": [758, 559, 361, 167], "600 K": [800, 602, 403, 202], "900 K": [818, 620, 421, 220]}, "seebeck_coefficient_with_scattering_by_density_of_states_microvolt_per_K": {"300 K": [717, 518, 322, 142], "600 K": [796, 597, 399, 204], "900 K": [825, 627, 428, 230]}, "conductivity_over_relaxation_time_1e18_per_ohm_m_s": {"300 K": [0.0038, 0.038, 0.38, 3.3], "600 K": [0.0024, 0.024, 0.24, 2.2], "900 K": [0.0018, 0.018, 0.17, 1.6]}, "fermi_level_below_the_valence_band_top_eV": {"300 K": [-0.17, -0.12, -0.05, 0.01], "600 K": [-0.4, -0.28, -0.16, -0.04], "900 K": [-0.64, -0.46, -0.28, -0.09]}, "conductivity_mass_in_electron_masses": {"300 K": [7.4, 7.4, 7.5, 8.5], "600 K": [12, 12, 12, 13], "900 K": [16, 16, 16, 17]}, "seebeck_mass_in_electron_masses": {"300 K": [7.7, 7.7, 7.7, 7.2], "600 K": [5.4, 5.4, 5.3, 4.9], "900 K": [4.1, 4.1, 4.1, 3.8]}, "highest_power_factor_over_relaxation_time_1e10_W_per_m_K2_s": {"300 K": 9.4, "600 K": 9.0, "900 K": 7.8}, "doping_at_that_power_factor_per_cm3": {"300 K": 8e+20, "600 K": 1e+21, "900 K": 1e+21}, "seebeck_coefficient_at_that_power_factor_microvolt_per_K": {"300 K": 186, "600 K": 202, "900 K": 220}, "gap_of_these_bands_eV": 4.33}, "ground_state": {"method": "r²SCAN", "program": "dft", "energy_above_hull_meV_per_atom": 40, "magnetic_order": "none"}, "notes_on_the_results": {"notes": ["The holes are so heavy that they may hop rather than move in bands, which the calculation assumes.", "The bands have a gap of 4.33 eV, against a gap of 4.40 eV without spin–orbit coupling.", "Within 0.3 eV of their top, the valence bands have maxima at R (one valley, shared by 3 bands), at R (one valley, 0.02 eV lower), at Γ (one valley, 0.17 eV lower), at X (one valley, 0.22 eV lower) and further off at other points. Valleys with a barrier of under 15 meV between them count as one. Where two bands cross, the interpolation can make the crossing look like a valley.", "The sums count the calculated bands' states within 1.2 eV of the band edges, with BoltzTraP2's limit on the Fermi function's argument (fd._FD_XMAX) set to 60. For the second set, our script finds the mean squared velocity at each energy in bins of 0.005 meV, on up to eight randomly shifted k-meshes.", "BoltzTraP2 interpolated the bands from 99 k-points that symmetry leaves distinct, and misses further points near the edges by about 1 meV. The crystal's lattice planes lie up to 9.2 Å apart, so each k-point near a band edge was put on a line of 12 across the zone, at right angles to those planes. As a check, the sums were repeated with lines of half as many, with other random shifts. That changes the given tables of Seebeck coefficients and conductivities by 1% or less, with a coefficient's size taken as at least 86 μV/K and at most 500.", "The highest power factor is sought among the dopings of 10¹⁷ to 10²¹ per cm³ that give the coefficient the carriers' own sign, and leave the Fermi level within 0.5 eV of the gap. At 600 and 900 K it is still rising at one of those limits."]}, "run_times": {"this_property": ["r²SCAN+SOC single point with band energies, 2 runs (44 atoms, 3×3×3 k-mesh): 58 s (bands at 8 k-points) and 2.8 min (bands at 51 k-points) on 16 vCPUs (AMD EPYC).", "r²SCAN+SOC single point with band energies (44 atoms, 3×3×3 k-mesh, bands at 74 k-points): 14 min on 16 vCPUs (Intel Xeon).", "BoltzTraP2, band interpolation and Boltzmann transport, 2 runs (44 atoms, 96 bands): 63 s (35 irreducible k-points) and 66 s (99 irreducible k-points) on 4 vCPUs (Intel Xeon).", "BoltzTraP2, band interpolation and search for valleys (44 atoms, 96 bands, 31 irreducible k-points): 2 s on 4 vCPUs (Intel Xeon).", "Together these used 5.0 vCPU-hours."]}}